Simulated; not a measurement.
{"property": "capture of carriers at a defect's level", "host": "monoclinic ZrO₂", "formula": "ZrO2", "space_group": "P2_1/c", "defect": "Cd on a site of Zr", "symbol": "Cd_Zr", "level": "(-1/-2)", "series": ["Capture at the levels of Cd_Zr in monoclinic ZrO₂", "Capture at the (-1/-2) level of Cd_Zr in monoclinic ZrO₂, alone and with a neighbouring defect", "Capture at the (-1/-2) level of defects on a site of Zr in monoclinic ZrO₂", "Capture at the (-1/-2) level of Cd on a cation's site, in several hosts"], "method": "Every value is calculated by DFT, and not measured, in our plane-wave PAW DFT code. Each is under its method's name: the screened hybrid HSE06; DD-r²SCAN, which is r²SCAN with a share of 1/ε∞ = 0.206 of unscreened exact exchange; the middle-range hybrid HISS; or plain r²SCAN, whose gap is too narrow. The cell has 144 sites, on r²SCAN's lattice, with one mean-value k-point and smooth cutoffs centred on 510 eV (HSE06 and HISS) and 540 eV (DD-r²SCAN and r²SCAN). Each charge's start came from a search of many sites, shapes and spins in r²SCAN and HSE06. HSE06 relaxed those starts. To find two states that a downhill path joins, one charge's structure is then given the other charge and relaxed. Each method relaxed both states at those spins, and followed each along the line through the minima, with closed shells kept unpolarised. Lower electronic states were searched for at both minima's structures, and not at the other points. The points take a looser SCF tolerance than the default, which moved a test's energy by under 0.2 meV. Where the carrier leaves its orbital on the defect, the difference of the two curves is extended as a straight line. Levels have Kumagai and Oba's correction (Phys. Rev. B 89, 195205), and count from that method's own band edges. The ions beyond the cell are added, as a second vibration that a point charge displaces, to the relaxation energies, Huang–Rhys factors, light, barriers and cross-sections. Cross-sections follow Alkauskas, Yan and Van de Walle (Phys. Rev. B 90, 075202), on each method's anharmonic curves. All take HSE06's electron–phonon coupling with the bands within 26 meV of the edge, uncorrected for the cell's charge, and a point charge's Sommerfeld factor at HSE06's harmonic mean mass. That analysis is by our own code. There is no spin–orbit coupling, dispersion term, vibrational entropy or narrowing of the gap by vibrations.", "lab_check": {"result": "This kind missed most of the marks that were set before it was compared with measurements. Only its levels passed. The figures are HSE06's, mostly for Si, Ge and GaN, and no gate oxide or silicon nitride was checked.", "levels": "Passed in HSE06 and DD-r²SCAN, and missed in the other two. 55 of 57 were found, and missed by 0.13 eV on average (10% of the gap), and by up to 0.67. DD-r²SCAN's missed by 0.13, HISS's by 0.18 and r²SCAN's by 0.28. Differences within a host missed by 0.14 eV, which is 90% of their mean size, though those over 0.2 eV had the right sign in 93% of pairs. The only three in oxides (Ga₂O₃ and ZnO) were all about 0.4 eV too shallow (34 to 71% of their depth). HSE06's gaps of GaN and AlN are 8% too narrow, and the other hybrids' 5 to 16% too wide. Oxides' gaps may be further off.", "relaxation_energies": "Missed. 20 were too large by 0.17 eV on average (53% of the measured mean), as an offset and not a factor, and the other hybrids' were larger still. In GaN about 0.07 eV of that comes from how the measured ones are defined. Changes within a host were good to 28%, and those over 0.1 eV had the right sign in 96% of pairs. Ten phonon energies were 37% too low, largely as they leave out the ions beyond the cell.", "light": "Missed. All 16 energies were too low, by 0.45 eV on average (17%; DD-r²SCAN's missed by 12% and HISS's by 11%) and by up to 1.3 in ZnO, though changes over 0.2 eV within a host all had the right sign. Ten widths in GaN were within 11% on average, but their order was unreliable.", "cross_sections": "Missed badly. 30 of 44 got a value. The 16 that release under three times their relaxation energy were off by a median factor of 10, and by up to 10⁵. The other 14 were off by a median factor of about 6,000, and by up to 10¹⁰ or more, nearly all too low, as were all 7 at attractive centres.", "barriers": "Missed. The cross-sections' own had a value for only 11, which missed by 0.02 eV on average, or as much as their size. Of the 16 classical barriers on the curves, 8 were under 0.1 eV, and the rest were 0.12 to 2.3 eV. So a high barrier or a small cross-section here doesn't show that the real capture is slow."}, "known_error": "A random sample, of 69 levels of 25 defects, was repeated in HSE06 in a cell about twice as large, at one k-point. In gaps over 2 eV the levels moved by 0.3% of the gap on average, the relaxation energies by 1.5% of their mean and the barriers by 5% of theirs. In narrower gaps those were 1.3%, 7% and 27%, the last mostly in a few cases. Cross-sections typically moved under twofold, but at worst by over 10⁵ (in Ge). By the later, fuller set of those repeats, about one in nine distances between the minima, and one in seven Huang–Rhys factors, moved by 10% or more. Searching 26 crossings in all coordinates changed their barriers by about 20% of their mean, and lowered 5 by over 0.1 eV. In a small cell, VASP's HSE06 repeated 172 sums of the two relaxation energies to 0.3% of their mean in the wider gaps, and to 0.5% in the narrower. In one more it ended in another electronic state, and was 55% higher. A barrier that rests on an extended curve is rough. Searching 47 defects again, with three times the random moves, found a state that was over 0.1 eV lower at 5 of their 154 stable charges (3%), all in oxides.", "definitions": "Q is the mass-weighted distance along the straight line from the higher charge's minimum (x = 0) to the lower's (x = 1). A charge's relaxation energy is its energy at the other's structure above its own minimum. Its phonon energy is from the cell's curvature along Q about that minimum, and its Huang–Rhys factor counts the phonons in its relaxation. A barrier on the curves is the least classical energy at which the two states meet, with the carrier at its band's edge. Tunnelling or a crossing off the line can make a real activation energy far lower, and a repulsive centre's field adds to it. Marcus's is (released − λ)²/4λ, for the mean relaxation energy λ, where the two are within twofold. A capture is inverted if it releases more than the final charge's relaxation energy. Light's energies are vertical ones, between the level and that band's edge. They're given where they lie in the gap and both charges keep the carrier on the defect, and don't show that it glows. A width is at half height, for a Gaussian. It takes one vibration along the line for all those in the cell, and so is narrower than they would give wherever soft and stiff ones both take part. A cross-section is for direct capture by many phonons alone, into one final structure, and is the coefficient over √(3kT/m), with the density-of-states mass. It leaves out capture through excited or hydrogen-like states, other vibrations, Auger capture and light, so a real one can be far larger. The carrier is taken to be in its band, though many oxides trap holes by themselves. A host's atom between the sites, with an empty site beside it, has sometimes just swung aside by about 1 Å, with its bonds whole. A small v is a vacancy.", "notes_with_values_in_HSE06_unless_they_name_another_method": ["In this host HSE06 traps a hole with no defect, about 0.18 eV from its band's edge. So a defect binds one only by as much as its level is deeper than that.", "Some of these results are doubtful; see the notes after them."], "band_gap_eV": {"HSE06": 5.29, "DD-r²SCAN": 6.01, "HISS": 6.14, "r²SCAN": 4.15}, "level_above_valence_band_eV": {"HSE06": 1.07, "DD-r²SCAN": 1.46, "HISS": 1.59, "r²SCAN": 0.44}, "distance_between_the_minima_u½Å": {"HSE06": 2.58, "DD-r²SCAN": 2.62, "HISS": 2.74, "r²SCAN": 2.11}, "longest_move_of_an_atom_Å": {"HSE06": 0.21, "DD-r²SCAN": 0.19, "HISS": 0.17, "r²SCAN": 0.2}, "part_of_each_relaxation_energy_from_ions_beyond_the_cell_eV": 0.27, "states": [{"charge": -1, "net_spin_μB": 1, "structure_in_HSE06": "One Cd lies on a 7-fold site of Zr, with 7 O at 2.16 to 2.48 Å.", "relaxation_is_a_rough_one_from_an_extended_curve_in": "r²SCAN", "relaxation_energy_eV": {"HSE06": 0.95, "DD-r²SCAN": 1.05, "HISS": 1.24, "r²SCAN": 0.66}, "phonon_energy_meV": {"HSE06": 33, "DD-r²SCAN": 34, "HISS": 34, "r²SCAN": 28}, "Huang_Rhys_factor": {"HSE06": 24.0, "DD-r²SCAN": 26.0, "HISS": 31.0, "r²SCAN": 17.0}}, {"charge": -2, "net_spin_μB": 0, "structure_in_HSE06": "One Cd lies on a 7-fold site of Zr, with 7 O at 2.18 to 2.45 Å.", "relaxation_energy_eV": {"HSE06": 1.34, "DD-r²SCAN": 1.35, "HISS": 1.46, "r²SCAN": 0.92}, "phonon_energy_meV": {"HSE06": 36, "DD-r²SCAN": 37, "HISS": 37, "r²SCAN": 35}, "Huang_Rhys_factor": {"HSE06": 32.0, "DD-r²SCAN": 33.0, "HISS": 35.0, "r²SCAN": 22.0}}], "electron_capture": {"reaction": "Cd_Zr(-1) + e⁻ → Cd_Zr(-2)", "centre": "repulsive", "energy_released_eV": {"HSE06": 4.22, "DD-r²SCAN": 4.55, "HISS": 4.55, "r²SCAN": 3.71}, "Marcus's_barrier_eV": {"HSE06": 2.08, "DD-r²SCAN": 2.32, "HISS": 1.9, "r²SCAN": "over 2.5"}, "emitted_light_eV": {"HSE06": 2.89, "DD-r²SCAN": 3.2, "HISS": 3.1, "r²SCAN": 2.79}, "its_width_at_0_K_eV": {"HSE06": 0.61, "DD-r²SCAN": 0.6, "HISS": 0.61, "r²SCAN": 0.54}, "absorbed_light_that_frees_the_carrier_eV": {"HSE06": 5.17, "DD-r²SCAN": 5.6, "HISS": 5.79}, "doubts_on_the_cross_section": "In HSE06 the capture releases over three times its relaxation energy, where one vibration gives far too little, and other routes usually take over.", "direct_multiphonon_cross_section_at_300_K_cm²": {"HSE06": "under 1e-24", "DD-r²SCAN": "under 1e-24", "HISS": "under 1e-24", "r²SCAN": "under 1e-24"}, "in_HSE06": {"coupling_eV_per_u½Å": 0.0055, "coupling_taken_at": "Cd_Zr(-1)", "Sommerfeld_factor_at_300_K": 0.012}}, "hole_capture": {"reaction": "Cd_Zr(-2) + h⁺ → Cd_Zr(-1)", "centre": "attractive", "energy_released_eV": {"HSE06": 1.07, "DD-r²SCAN": 1.46, "HISS": 1.59, "r²SCAN": 0.44}, "barrier_rests_on_an_extended_curve_in": "HSE06, DD-r²SCAN, HISS and r²SCAN", "barrier_on_the_curves_eV": {"HSE06": 0.0, "DD-r²SCAN": 0.03, "HISS": 0.03, "r²SCAN": 0.02}, "Marcus's_barrier_eV": {"HSE06": 0.0, "DD-r²SCAN": 0.01, "HISS": 0.01, "r²SCAN": 0.04}, "emitted_light_eV": {"HSE06": 0.12, "DD-r²SCAN": 0.41, "HISS": 0.35}, "absorbed_light_that_frees_the_carrier_eV": {"HSE06": 2.4, "DD-r²SCAN": 2.81, "HISS": 3.04, "r²SCAN": 1.37}, "doubts_on_the_cross_section": "A value over 1.3e-14 cm² passes what s-wave scattering allows at 300 K, so it only shows that the capture is very fast.", "direct_multiphonon_cross_section_at_300_K_cm²": {"HSE06": 1e-13, "DD-r²SCAN": 4.6e-14, "HISS": 5e-14, "r²SCAN": 4.1e-14}, "its_range_among_the_hybrids_in_decades": 0.3, "in_HSE06": {"coupling_eV_per_u½Å": 0.012, "coupling_taken_at": "Cd_Zr(-1)", "Sommerfeld_factor_at_300_K": 26.0, "coefficient_at_300_K_cm³_per_s": 6.5e-07, "cross_section_cm²": {"150 K": 2.2e-13, "450 K": 6.1e-14}, "its_activation_energy_near_300_K_eV": -0.03}}, "agreement_between_methods": {"the_level_lies": {"in the gap's lower half": "HSE06, DD-r²SCAN, HISS and r²SCAN"}, "the_lower_barrier_on_the_curves_is": {"the hole's": "HSE06, DD-r²SCAN, HISS and r²SCAN"}, "the_electron's_capture_is": {"inverted": "HSE06, DD-r²SCAN, HISS and r²SCAN"}, "the_hole's_capture_is": {"inverted": "HSE06, DD-r²SCAN and HISS", "not inverted": "r²SCAN"}, "range_of_λ_among_the_hybrids_as_percent_of_its_mean": 17}, "atoms_in_HSE06": {"orbital_that_takes_the_carrier": "By Löwdin's projections at x = 0.5 and one k-point, which can make like atoms differ, it has 56% on O7 (mostly p), 14% on O9 (mostly p) and 5% on O1 (mostly p), and 4% on the half of the atoms that is furthest from the defect.", "bonds_and_near_distances_that_change_most_Å_from_-1_to_-2": ["O7–O9 2.38 → 2.71", "O7–Zr1 2.155 → 2.015", "Zr2–O11 2.173 → 2.311", "O7–Cd1 2.480 → 2.350", "Zr2–O7 2.095 → 1.982", "O8–Zr1 2.138 → 2.244", "Zr1–O10 2.178 → 2.267"], "columns": "atom | place at x = 0, in Å from the defect's middle | move to x = 1, in Å | moments at x = 0 and 1, in μB | Bader charges likewise", "nearest_atoms": ["Cd1 | 0.00 0.00 0.00 | 0.00 -0.03 -0.01 | 0.03 0.00 | 1.39 1.39", "O1 | -1.84 1.05 -0.44 | -0.01 0.02 0.06 | 0.03 0.00 | -1.28 -1.30", "O5 | 1.21 1.57 -1.30 | 0.01 0.01 0.00 | 0.00 0.00 | -1.35 -1.36", "O6 | 1.25 -1.22 1.72 | 0.00 0.00 0.01 | 0.00 0.00 | -1.37 -1.37", "O7 | -0.76 -0.75 -2.24 | -0.03 -0.04 0.15 | 0.68 0.00 | -0.90 -1.31", "Zr1 | -2.57 0.42 -2.25 | 0.12 -0.07 0.03 | 0.01 0.00 | 2.72 2.72", "Zr2 | 0.54 -2.34 -2.67 | -0.10 0.10 0.01 | 0.00 0.00 | 2.72 2.71", "O8 | -4.14 1.49 -1.28 | 0.01 -0.01 0.01 | 0.00 0.00 | -1.39 -1.39", "O9 | -0.37 -1.52 -4.46 | 0.08 -0.11 -0.16 | 0.18 0.00 | -1.25 -1.34", "O10 | -3.62 1.41 -3.88 | 0.03 -0.02 0.00 | 0.00 0.00 | -1.39 -1.40", "O11 | 1.56 -3.82 -3.89 | 0.00 -0.02 0.00 | 0.00 0.00 | -1.39 -1.39"]}, "curves_in_HSE06": {"columns": "x | Q in u½Å | the cell's energy in eV above its own minimum, of Cd_Zr(-1) | of Cd_Zr(-2). Brackets mark a point that the curve leaves out, as one charge's electrons are changing their state there or before it, and a dash one that wasn't obtained.", "points": ["-1.58 | -4.09 | 2.621 | 7.269", "-1.19 | -3.08 | 1.417 | 5.224", "-0.80 | -2.07 | 0.615 | 3.505", "-0.41 | -1.07 | 0.156 | 2.138", "0.00 | 0.00 | 0.000 | 1.066", "0.25 | 0.65 | 0.052 | 0.598", "0.75 | 1.94 | 0.423 | 0.066", "1.00 | 2.58 | (0.678) | 0.000", "1.36 | 3.52 | (0.922) | 0.140", "1.75 | 4.53 | – | 0.600", "2.15 | 5.55 | – | 1.400", "2.56 | 6.62 | – | 2.600"]}, "host_crystal": {"primitive_cell_Å": ["5.1534 0.0000 -0.0098", "0.0000 5.2249 0.0000", "-0.8617 0.0000 5.2606"], "supercell_matrix": [[-1, -2, -1], [1, -2, 1], [-2, 1, 1]], "nearest_image_Å": 12.5, "means_over_directions_in_r²SCAN": {"optical_permittivity": 4.86, "static_permittivity": 20.1, "mean_longitudinal_optical_phonon_meV": 87}, "masses_of_one_band_and_valley_in_HSE06": {"electron": {"density_of_states": 3.1, "harmonic_mean": 1.4}, "hole": {"density_of_states": 3.3, "harmonic_mean": 2.6}}}, "notes_on_the_results": {"notes_with_values_in_HSE06_unless_they_name_another_method": ["Cd_Zr(-1) is never the lowest charge (a negative U), by at least 0.33 eV: 0 and -2 are equal at 1.39 eV from the valence band's edge.", "In HSE06 and DD-r²SCAN the carrier changes its orbital on the defect between the minima. The curves keep to one orbital, so barriers beyond that change are less sure."]}, "run_times": ["HSE06 relaxation and search for lower electronic states in our DFT code, 3 runs (144 atoms): 23 to 28 s each on one H100.", "HSE06 in our DFT code: both charges' relaxations, the points of both curves, and the searches for lower electronic states (144 atoms): 172 s on one H100.", "HSE06 relaxation of the perfect supercell, and band edges in the primitive cell, in our DFT code (144 atoms): 16 s on one H200.", "HSE06 electron–phonon couplings with the band edges in our DFT code (144 atoms): 154 s on one H100.", "DD-r²SCAN in our DFT code: both charges' relaxations, the points of both curves, and the searches for lower electronic states (144 atoms): 221 s on one H100.", "DD-r²SCAN relaxation of the perfect supercell, and band edges in the primitive cell, in our DFT code (144 atoms): 24 s on one H200.", "HISS in our DFT code: both charges' relaxations, the points of both curves, and the searches for lower electronic states (144 atoms): 236 s on one H100.", "HISS relaxation of the perfect supercell, and band edges in the primitive cell, in our DFT code (144 atoms): 33 s on one H200.", "r²SCAN in our DFT code: both charges' relaxations, the points of both curves, and the searches for lower electronic states (144 atoms): 779 s on 32 vCPUs (AMD EPYC 9755).", "r²SCAN relaxation of the perfect supercell, and band edges in the primitive cell, in our DFT code (144 atoms): 12 s on 32 vCPUs (AMD EPYC)."]}